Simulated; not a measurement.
{"material": "amorphous C₅₄H₃₇Si₉ at 2.378 g/cm³", "nominal_atomic_percent": {"C": 54.0, "H": 37.0, "Si": 9.0}, "how_its_cells_were_made": "Learned potentials (NEPs) cooled 6 melts of about 135 atoms (starting temperature 4000 K) at 8.8 to 140 K/ps, at the stated density. Of several coolings of each, the amorphous one of lowest energy was annealed by the learned potential PET-MAD. The amorphous ones were 6 from NEP89. VASP, in r²SCAN+rVV10 without spin, then relaxed each glass's atoms at 0 K. Springs hindered gas molecules from forming while it was hot. The density is an input. So fast a quench leaves far more dangling bonds than a real film has, and the composition may really crystallise or unmix.", "cells": 6, "density": {"method": "It's an input.", "g_per_cm3": 2.38}, "pressure": {"method": "The static pressure at that density, in r²SCAN+rVV10 by our DFT code.", "known_error": "It was within 1.5 GPa of VASP's in 19 films. It depends on the quench, and isn't a prediction of a deposited film's stress.", "caution": "Some of these results are doubtful; see the notes after them.", "gpa": 15.3, "notes_on_the_results": {"caution": ["At this density the quenched network is strongly compressed, so the values below aren't those of a film that is free of stress."]}}, "thermal_conductivity": {"method": "Calculated by the harmonic theory of Allen and Feldman, in r²SCAN+rVV10 without spin, by our plane-wave PAW DFT code. That relaxed each cell's atoms again at its volume, to 0.003 eV/Å, and found its force constants by perturbation theory, at 500 eV and the k-point (¼, ¼, ¼). They were interpolated to 4×4×4 wavevectors, with the long-ranged forces of the Born charges. Those forces are left out in cells 1, 2, 3, 4 and 6, where the filled and empty levels at that k-point, which may be a defect's, lie within 0.5 eV, and the levels there are smeared by 0.05 eV. A mode's diffusivity sums its couplings to the others by the heat flux, and we gave that sum's delta function a Gaussian's standard deviation of 2.4 to 2.5 meV, which is four spacings of the lower half of the modes. The modes have Bose–Einstein statistics, and the structure is frozen at every temperature. Anharmonicity, the long free paths of sound waves, any electrons' heat and a film's interfaces are left out.", "known_error": "It failed its check, and can read far too low. For 17 films of silicon nitride, silicon and carbon at room temperature, it gave a median 0.7 of the measured value, and 0.4 to 1.0 for eight in ten. It told them apart no better than one constant does. Hydrogenated silicon came out at a third of the measured value, and a bulk diamond-like carbon at under a tenth. Three carbon films read 0.8 to 1.5 at room temperature, and 0.4 to 0.9 at 100 K.", "numerical_tests": "In tests on ten networks' cells, more k-points moved the value at 300 K by 1% or less, and the Born charges' forces by up to 3%. Twice the atoms raised silicon's by 11%. VASP's force constants, with our own sum, agreed within about 1% in one cell.", "cautions": ["Some of these results are doubtful; see the notes after them."], "at_300_k_w_per_m_k": 1.11, "its_standard_error_over_the_cells": 0.02, "by_cell_at_300_k_w_per_m_k": {"1": 1.16, "2": 1.08, "3": 1.06, "4": 1.06, "5": 1.15, "6": 1.16}, "thermal_diffusivity_at_300_k_mm2_per_s": 0.546, "by_temperature_w_per_m_k": {"100 K": 0.389, "150 K": 0.632, "200 K": 0.83, "250 K": 0.988, "300 K": 1.11, "400 K": 1.29, "500 K": 1.41, "600 K": 1.49}, "notes_on_the_results": {"cautions": ["In every cell, halving or doubling the Gaussian changes the value at 100 K by 10 to 21%."]}}, "minimum_thermal_conductivity": {"method": "Cahill and Pohl's formula, for comparison, with the speeds of sound from Voigt's averages of VASP's r²SCAN+rVV10 elastic constants. For those a learned potential proposed how the ions follow a strain.", "known_error": "For 17 films, the value at 300 K was a median 0.75 of the measured one, and 0.55 to 1.5 for eight in ten. It told them apart no better than one constant does.", "longitudinal_and_transverse_speeds_km_per_s": [10.9, 6.03], "at_300_k_w_per_m_k": 2.0, "at_high_temperature_w_per_m_k": 3.6}, "thermodynamics": {"method": "Our harmonic sums over the same r²SCAN+rVV10 modes of our DFT code, at constant volume.", "known_error": "They weren't checked against measurements. They leave out anharmonicity, expansion, the glass transition and the configurational entropy.", "heat_capacity_j_per_g_k": {"100 K": 0.171, "150 K": 0.337, "200 K": 0.511, "250 K": 0.686, "300 K": 0.857, "400 K": 1.17, "500 K": 1.42, "600 K": 1.62}, "vibrational_entropy_at_300_k_j_per_k_and_mole_of_atoms": 5.36, "zero_point_energy_mev_per_atom": 212.0}, "vibrations": {"method": "Our sums over the same harmonic r²SCAN+rVV10 modes and Allen–Feldman diffusivities of our DFT code, with the cells pooled. A participation ratio is 1 where all atoms share a mode's energy equally.", "known_error": "They weren't checked against measurements. In four cells of various glasses, VASP's wavenumbers agreed within about 5 cm⁻¹ (root mean square). So small a cell describes the lowest band poorly, and overstates a localised mode's participation ratio.", "columns": ["per cent of the modes", "their mean diffusivity in mm²/s", "per cent of the conductivity at 300 K", "their mean participation ratio at Γ", "per cent of the infrared intensity at Γ, by the Born charges of cell 5"], "by_wavenumber_per_cm": {"0 to 200": [4.0, 1.228, 26.6, 0.23, 1.0], "200 to 400": [11.6, 0.699, 38.7, 0.3, 5.1], "400 to 600": [11.9, 0.481, 21.0, 0.34, 8.6], "600 to 800": [11.6, 0.3, 8.5, 0.3, 15.3], "800 to 1000": [11.0, 0.189, 3.1, 0.24, 12.1], "1000 to 1200": [13.2, 0.129, 1.4, 0.23, 9.3], "1200 to 1400": [15.2, 0.086, 0.6, 0.19, 9.6], "1400 to 1600": [7.9, 0.035, 0.1, 0.08, 13.4], "1600 to 1800": [1.3, 0.007, 0.0, 0.03, 5.4], "1800 to 2000": [0.2, 0.005, 0.0, 0.01, 8.6], "2000 to 2200": [0.1, 0.0, 0.0, 0.01, 0.0], "2200 to 2400": [0.2, 0.0, 0.0, 0.01, 0.1], "2400 to 2600": [0.1, 0.0, 0.0, 0.01, 0.0], "2600 to 2800": [0.3, 0.0, 0.0, 0.01, 0.0], "2800 to 3000": [1.6, 0.001, 0.0, 0.01, 3.4], "3000 to 3200": [7.6, 0.004, 0.0, 0.01, 6.8], "3200 to 3400": [2.1, 0.002, 0.0, 0.01, 1.2]}}, "run_times": ["r²SCAN+rVV10 relaxation, perturbation theory and Allen–Feldman sums in our DFT code, 5 runs (135 to 136 atoms): 473 to 593 s each on 16 vCPUs (AMD EPYC).", "r²SCAN+rVV10 relaxation, perturbation theory with a field and Allen–Feldman sums in our DFT code (135 atoms): 599 s on 16 vCPUs (AMD EPYC)."]}